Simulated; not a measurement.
{"material": "R-3m Bi(0001) on I4/mcm Cr₅B₃(001)", "family": "joints between two conductors", "design": {"substrate": "Cr5B3", "film": "Bi", "fit": 1}, "method": "One abrupt interface between two stoichiometric slabs in vacuum, at 0 K, with the film strained to the substrate. Indices are on the axes of each space group's standard setting. Each crystal was relaxed beforehand in r²SCAN+rVV10 in VASP. The learned potential PET-MAD ranked its faces and endings, and with D3 chose the arrangement, and but for magnetic metals and some other magnets set the film's thinning and inner displacements and each slab's far face, which DFT holds as they are. r²SCAN+rVV10 in our DFT code (PAW, 480 eV, dipole correction) relaxed up to 6 Å on each side of the interface, and the same atoms of each slab alone, for up to three pairs of endings. The values are those of the pair with the highest work of separation less the cost of its two cuts, which is the potential's less what the bare slabs gain in DFT.", "check_against_measurements": {"summary": "The works were compared with published values for 30 pairs. The 6 pairs of solid elements, whose values rest on estimated surface energies, were 0.27 J/m² off (root mean square), but the 24 of a metal on a carbide, nitride or boride, mostly measured as liquid drops and then raised by 28% (the median by which the solid metals' calculated surface energies exceed their liquids' measured surface tensions), were 1.3 J/m² too high on average, and their differences hardly beat predicting none (1.15 against 1.26 J/m²). The work functions of 41 faces, nearly all of elements, were 0.31 eV off, and 0.11 eV too low on average. Works between other compounds, and the distance, are unchecked. About a fifth of the library was added after this comparison: most of its magnets, ordered alloys and semimetals, every crystal of over 24 atoms, and those with Pr, Nd or a noble gas.", "properties": {"work of separation": {"bar": "missed, with an error in a change of 1.18 J/m², against a bar of 0.45 and 1.44 for predicting no change", "least_change_taken_as_resolved": "1.45 J/m²"}, "contact potential": {"bar": "missed, with an error in a change of 0.41 eV, against a bar of 0.30 and 0.82 for predicting no change", "least_change_taken_as_resolved": "0.45 eV"}}}, "warnings": ["Nothing tests how far the two crystals would react in time, or whether this interface could be grown. Other faces, endings or oxygen contents can give very different values."], "caution": "Some of these results are doubtful; see the notes after them.", "substrate": {"formula": "Cr5B3", "space_group": "I4/mcm", "lattice_lengths_A": [5.404, 5.404, 9.836], "face": "(001)", "cells_in_the_ending": 1, "outer_planes_before_relaxing": "Cr₄, Cr₂B₄ at 1.4 Å, Cr₄ at 2.9 Å", "on_the_relaxed_bare_face": "each element's outermost atom lies at a depth of 0.0 Å for Cr and 1.3 Å for B", "bare_work_function_eV": 4.4}, "film": {"formula": "Bi", "space_group": "R-3m", "lattice_lengths_A": [4.524, 4.524, 12.052], "face": "(0001)", "cells_in_the_ending": 1, "outer_planes_before_relaxing": "Bi, Bi at 1.6 Å", "note": "The lattice lengths are the unstrained crystal's, and the bare levels the strained film's.", "bare_work_function_eV": 4.1}, "fit": "5 cells of Bi(0001) on 3 of Cr₅B₃(001), with [10-10] along [110], in 87.6 Å² and 174 atoms; the film is strained by +1.4% and −2.5% in the plane and +1.0% along its normal", "values": {"work_of_separation_J_per_m2": 2.41, "shortest_distance_across_A": 2.61, "contact_potential_eV": -0.3}, "standard_errors": {}, "definitions": {"work_of_separation_J_per_m2": "The energy to part the interface into two relaxed slabs, with the film still strained.", "shortest_distance_across_A": "The shortest distance between an atom of the substrate and one of the film.", "contact_potential_eV": "The film's work function less the substrate's, on the bare faces that join."}, "search": ["the learned potential PET-MAD, with D3's dispersion, relaxed 30 placings of 3 pairs of endings, and has a work of separation of 2.51 J/m² for this one", "Cr₅B₃ ends, before relaxing and in one cell of its face, in Cr₄, Cr₂B₄ at 1.4 Å, Cr₄ at 2.9 Å", "Bi ends, before relaxing and in one cell of its face, in Bi, Bi at 1.6 Å"], "other_endings": ["in the same DFT with Cr₅B₃ ending in B, Cr₄ at 1.0 Å, Cr₂B₄ at 2.5 Å (the cut goes through a plane of B₂, and leaves it partly filled, with B), which ranks 0.44 J/m² behind: contact potential −0.85 eV and work of separation 2.01 J/m², with a bare work function of 4.95 eV for Cr₅B₃ and Bi–B nearest across (its joined cell's furthest atom, of Bi, moved 2.53 Å; less sure, for a rearranged joined cell and a slab that may have changed form)", "in the same DFT with Cr₅B₃ ending in B₂, Cr₄ at 1.0 Å, Cr₂B₄ at 2.5 Å, which ranks 1.14 J/m² behind: contact potential −1.34 eV and work of separation 1.27 J/m², with a bare work function of 5.44 eV for Cr₅B₃ and Bi–Cr nearest across (its joined cell's furthest atom, of B, moved 0.34 Å)"], "bonding": "shortest distance across 2.61 Å (Bi–Cr, the film's atom first); contacts within 1.17 times their covalent radii and 0.7 Å of both atoms' shortest: Bi–Cr 30.8 per nm² at 2.61–3.30 Å", "structure": {"cell_A": [[5.404, 5.404, 0.0], [-10.809, 5.404, 0.0], [0.0, 0.0, 40.32]], "symbols": "B B Cr Cr Cr Cr Cr Cr B B B B Cr Cr Cr Cr B B Cr Cr Cr Cr Cr Cr B B B B Cr Cr Cr Cr B B Cr Cr Cr Cr Cr Cr B B B B Cr Cr Cr Cr B B Cr Cr Cr Cr Cr Cr B B B B Cr Cr Cr Cr B B Cr Cr Cr Cr Cr Cr B B B B Cr Cr Cr Cr B B Cr Cr Cr Cr Cr Cr B B B B Cr Cr Cr Cr B B Cr Cr Cr Cr Cr Cr B B B B Cr Cr Cr Cr B B Cr Cr Cr Cr Cr Cr B B B B Cr Cr Cr Cr B B Cr Cr Cr Cr Cr Cr B B B B Cr Cr Cr Cr Bi Bi Bi Bi Bi Bi Bi Bi Bi Bi Bi Bi Bi Bi Bi Bi Bi Bi Bi Bi Bi Bi Bi Bi Bi Bi Bi Bi Bi Bi", "substrate_atoms": 144, "positions_from_the_learned_potential_A": [[-2.7, 8.11, 7.42], [-5.4, 5.41, 7.42], [-4.43, 9.08, 8.03], [-3.67, 6.38, 8.02], [-0.98, 7.13, 8.02], [-7.13, 4.43, 8.02], [-5.4, 5.41, 9.58], [-2.7, 8.11, 9.58], [-2.08, 6.03, 9.44], [-8.73, 4.78, 9.44], [-6.03, 3.33, 9.44], [-4.78, 7.48, 9.44], [-0.93, 7.18, 10.93], [-7.18, 4.48, 10.93], [-4.48, 9.03, 10.93], [-3.63, 6.33, 10.93], [-5.4, 5.4, 11.95], [-2.7, 8.11, 11.95], [-1.78, 6.33, 12.97], [-6.33, 3.63, 12.97], [-3.63, 9.88, 12.97], [-4.48, 7.18, 12.97], [-2.7, 8.11, 14.41], [-5.4, 5.4, 14.41], [-4.77, 8.74, 14.41], [-0.64, 7.47, 14.41], [-3.34, 6.04, 14.41], [-7.47, 4.77, 14.41], [-3.63, 9.88, 15.85], [-4.48, 7.18, 15.85], [-1.78, 6.33, 15.85], [-6.33, 3.63, 15.85], [-2.71, 8.11, 16.87], [-5.41, 5.41, 16.87], [-4.48, 9.03, 17.91], [-3.64, 6.35, 17.88], [-0.93, 7.19, 17.88], [-7.18, 4.48, 17.9], [-5.42, 5.4, 19.33], [-2.69, 8.1, 19.34], [-2.07, 6.03, 19.31], [-8.73, 4.77, 19.35], [-6.03, 3.31, 19.38], [-4.78, 7.48, 19.4], [-0.89, 7.08, 20.73], [-7.18, 4.44, 20.75], [-4.42, 9.07, 20.8], [-3.62, 6.29, 20.68], [2.7, 2.7, 7.42], [-10.81, 5.41, 7.42], [0.97, 3.68, 8.03], [-9.08, 6.38, 8.02], [-6.38, 7.13, 8.02], [3.67, 4.43, 8.02], [-0.0, 0.0, 9.58], [2.7, 2.7, 9.58], [-7.48, 6.03, 9.44], [2.08, 4.78, 9.44], [-6.03, 8.73, 9.44], [0.62, 2.08, 9.44], [-6.33, 7.18, 10.93], [3.63, 4.48, 10.93], [0.92, 3.63, 10.93], [-9.03, 6.33, 10.93], [5.4, 5.4, 11.95], [2.7, 2.7, 11.95], [-7.18, 6.33, 12.97], [-6.33, 9.03, 12.97], [1.78, 4.48, 12.97], [0.93, 1.78, 12.97], [2.7, 2.7, 14.41], [5.4, 5.4, 14.41], [0.64, 3.34, 14.41], [-6.04, 7.47, 14.41], [-8.74, 6.04, 14.41], [3.34, 4.77, 14.41], [1.78, 4.48, 15.85], [0.93, 1.78, 15.85], [-7.18, 6.33, 15.85], [-6.33, 9.03, 15.85], [-8.1, 8.11, 16.87], [-5.4, 10.8, 16.87], [0.93, 3.63, 17.87], [-9.03, 6.32, 17.89], [-6.33, 7.18, 17.91], [3.64, 4.48, 17.91], [0.0, 0.01, 19.39], [2.71, 2.71, 19.33], [-7.49, 6.03, 19.38], [2.08, 4.78, 19.38], [-6.02, 8.75, 19.39], [0.63, 2.08, 19.31], [-6.37, 7.19, 20.78], [3.65, 4.46, 20.8], [0.86, 3.67, 20.66], [-9.08, 6.37, 20.71], [-2.7, 2.7, 7.42], [0.0, 5.41, 7.42], [-4.43, 3.68, 8.03], [1.73, 6.38, 8.02], [-0.98, 1.73, 8.02], [-1.73, 4.43, 8.02], [-0.0, 5.41, 9.58], [-2.7, 2.7, 9.58], [3.33, 6.03, 9.44], [-3.33, 4.78, 9.44], [-0.63, 3.33, 9.44], [0.62, 7.48, 9.44], [-0.93, 1.78, 10.93], [-1.78, 4.48, 10.93], [-4.48, 3.63, 10.93], [1.78, 6.33, 10.93], [-0.0, 5.4, 11.95], [-2.7, 2.7, 11.95], [-1.78, 0.93, 12.97], [-0.93, 3.63, 12.97], [-3.63, 4.48, 12.97], [0.93, 7.18, 12.97], [-2.7, 2.7, 14.41], [-0.0, 5.4, 14.41], [-4.77, 3.34, 14.41], [-0.64, 2.06, 14.41], [2.06, 6.04, 14.41], [-2.06, 4.77, 14.41], [-3.63, 4.48, 15.85], [0.93, 7.18, 15.85], [-1.78, 0.93, 15.85], [-0.93, 3.63, 15.85], [-2.71, 2.7, 16.86], [0.0, 5.41, 16.86], [-4.49, 3.62, 17.87], [1.79, 6.32, 17.89], [-0.93, 1.76, 17.88], [-1.78, 4.48, 17.85], [0.0, 5.41, 19.28], [-2.7, 2.69, 19.33], [3.34, 6.03, 19.38], [-3.35, 4.77, 19.28], [-0.65, 3.34, 19.28], [0.64, 7.47, 19.32], [-0.92, 1.82, 20.72], [-1.81, 4.45, 20.65], [-4.43, 3.64, 20.7], [1.75, 6.36, 20.75], [-2.42, 2.98, 32.9], [-3.17, 5.48, 31.28], [-5.02, 3.63, 28.73], [-2.51, 2.9, 27.06], [-8.63, 5.13, 23.13], [-5.3, 5.4, 22.67], [-5.66, 6.23, 32.9], [-6.41, 8.73, 31.28], [-8.26, 6.87, 28.73], [-5.66, 6.09, 27.06], [-0.04, 2.24, 25.09], [2.09, 2.78, 22.79], [-1.34, 7.31, 32.9], [-7.49, 4.4, 31.28], [-3.94, 7.95, 28.73], [-1.48, 7.19, 27.1], [-5.79, 8.7, 23.2], [-2.57, 7.6, 22.78], [1.9, 4.07, 32.9], [1.16, 6.56, 31.28], [-0.7, 4.71, 28.73], [1.8, 3.95, 27.12], [-3.18, 5.31, 25.04], [-0.55, 4.72, 22.97], [-9.99, 5.15, 32.9], [0.08, 2.24, 31.28], [3.63, 5.79, 28.73], [-10.12, 5.11, 27.09], [0.73, 7.65, 23.13], [3.49, 6.18, 23.05]], "relaxed_positions_A": [[-2.7, 8.11, 7.42], [-5.4, 5.41, 7.42], [-4.43, 9.08, 8.03], [-3.67, 6.38, 8.02], [-0.98, 7.13, 8.02], [-7.13, 4.43, 8.02], [-5.4, 5.41, 9.58], [-2.7, 8.11, 9.58], [-2.08, 6.03, 9.44], [-8.73, 4.78, 9.44], [-6.03, 3.33, 9.44], [-4.78, 7.48, 9.44], [-0.93, 7.18, 10.93], [-7.18, 4.48, 10.93], [-4.48, 9.03, 10.93], [-3.63, 6.33, 10.93], [-5.4, 5.4, 11.95], [-2.7, 8.11, 11.95], [-1.78, 6.33, 12.97], [-6.33, 3.63, 12.97], [-3.63, 9.88, 12.97], [-4.48, 7.18, 12.97], [-2.7, 8.11, 14.41], [-5.4, 5.4, 14.41], [-4.77, 8.74, 14.41], [-0.64, 7.47, 14.41], [-3.34, 6.04, 14.41], [-7.47, 4.77, 14.41], [-3.63, 9.88, 15.85], [-4.48, 7.18, 15.85], [-1.78, 6.33, 15.85], [-6.33, 3.63, 15.85], [-2.7, 8.11, 16.88], [-5.41, 5.41, 16.88], [-4.48, 9.03, 17.9], [-3.63, 6.34, 17.88], [-0.92, 7.18, 17.88], [-7.18, 4.48, 17.89], [-5.41, 5.4, 19.34], [-2.7, 8.12, 19.37], [-2.07, 6.03, 19.33], [-8.73, 4.78, 19.36], [-6.03, 3.31, 19.37], [-4.78, 7.49, 19.39], [-0.92, 7.1, 20.7], [-7.16, 4.43, 20.73], [-4.41, 9.07, 20.79], [-3.65, 6.32, 20.67], [2.7, 2.7, 7.42], [-10.81, 5.41, 7.42], [0.97, 3.68, 8.03], [-9.08, 6.38, 8.02], [-6.38, 7.13, 8.02], [3.67, 4.43, 8.02], [-0.0, 0.0, 9.58], [2.7, 2.7, 9.58], [-7.48, 6.03, 9.44], [2.08, 4.78, 9.44], [-6.03, 8.73, 9.44], [0.62, 2.08, 9.44], [-6.33, 7.18, 10.93], [3.63, 4.48, 10.93], [0.92, 3.63, 10.93], [-9.03, 6.33, 10.93], [5.4, 5.4, 11.95], [2.7, 2.7, 11.95], [-7.18, 6.33, 12.97], [-6.33, 9.03, 12.97], [1.78, 4.48, 12.97], [0.93, 1.78, 12.97], [2.7, 2.7, 14.41], [5.4, 5.4, 14.41], [0.64, 3.34, 14.41], [-6.04, 7.47, 14.41], [-8.74, 6.04, 14.41], [3.34, 4.77, 14.41], [1.78, 4.48, 15.85], [0.93, 1.78, 15.85], [-7.18, 6.33, 15.85], [-6.33, 9.03, 15.85], [-8.1, 8.11, 16.88], [-5.4, 10.81, 16.88], [0.93, 3.63, 17.87], [-9.03, 6.33, 17.89], [-6.33, 7.2, 17.9], [3.64, 4.49, 17.9], [0.01, 0.02, 19.41], [2.72, 2.72, 19.37], [-7.48, 6.03, 19.39], [2.09, 4.79, 19.39], [-6.01, 8.75, 19.4], [0.64, 2.09, 19.34], [-6.37, 7.19, 20.75], [3.68, 4.46, 20.78], [0.92, 3.67, 20.65], [-9.07, 6.37, 20.71], [-2.7, 2.7, 7.42], [0.0, 5.41, 7.42], [-4.43, 3.68, 8.03], [1.73, 6.38, 8.02], [-0.98, 1.73, 8.02], [-1.73, 4.43, 8.02], [-0.0, 5.41, 9.58], [-2.7, 2.7, 9.58], [3.33, 6.03, 9.44], [-3.33, 4.78, 9.44], [-0.63, 3.33, 9.44], [0.62, 7.48, 9.44], [-0.93, 1.78, 10.93], [-1.78, 4.48, 10.93], [-4.48, 3.63, 10.93], [1.78, 6.33, 10.93], [0.0, 5.4, 11.95], [-2.7, 2.7, 11.95], [-1.78, 0.93, 12.97], [-0.93, 3.63, 12.97], [-3.63, 4.48, 12.97], [0.93, 7.18, 12.97], [-2.7, 2.7, 14.41], [0.0, 5.4, 14.41], [-4.77, 3.34, 14.41], [-0.64, 2.06, 14.41], [2.06, 6.04, 14.41], [-2.06, 4.77, 14.41], [-3.63, 4.48, 15.85], [0.93, 7.18, 15.85], [-1.78, 0.93, 15.85], [-0.93, 3.63, 15.85], [-2.7, 2.7, 16.87], [0.0, 5.41, 16.87], [-4.49, 3.62, 17.87], [1.8, 6.32, 17.88], [-0.92, 1.77, 17.88], [-1.79, 4.49, 17.86], [0.0, 5.41, 19.34], [-2.69, 2.7, 19.37], [3.34, 6.04, 19.38], [-3.34, 4.77, 19.31], [-0.63, 3.34, 19.3], [0.65, 7.48, 19.34], [-0.94, 1.8, 20.72], [-1.77, 4.44, 20.64], [-4.46, 3.66, 20.69], [1.76, 6.39, 20.74], [-2.53, 2.9, 32.87], [-3.28, 5.4, 31.25], [-5.13, 3.54, 28.69], [-2.65, 2.79, 27.04], [-8.62, 5.08, 23.1], [-5.31, 5.39, 22.63], [-5.77, 6.14, 32.87], [-6.52, 8.64, 31.25], [-8.37, 6.79, 28.69], [-5.8, 6.0, 27.01], [-0.17, 2.16, 24.99], [2.07, 2.74, 22.8], [-1.45, 7.22, 32.87], [-7.6, 4.31, 31.25], [-4.05, 7.87, 28.69], [-1.57, 7.12, 27.04], [-5.79, 8.67, 23.17], [-2.57, 7.53, 22.78], [1.79, 3.98, 32.87], [1.05, 6.48, 31.25], [-0.81, 4.62, 28.69], [1.7, 3.88, 27.08], [-3.21, 5.2, 24.95], [-0.55, 4.66, 22.97], [-10.1, 5.06, 32.87], [-0.04, 2.15, 31.25], [3.52, 5.7, 28.69], [-10.22, 4.99, 27.04], [0.71, 7.63, 23.08], [3.46, 6.1, 23.01]], "largest_force_eV_per_A": 0.058}, "notes_on_the_results": {"warnings": ["Bi has few states at its Fermi level, which its faces, strain or doping can therefore move, and it's calculated without spin–orbit coupling.", "The joined cell has rearranged, moving an atom of Bi in Bi by 2.0 Å, and another search could end elsewhere."]}, "run_times": ["structure search with the learned potential PET-MAD and D3 (174 atoms): 448 s on 16 vCPUs (AMD EPYC).", "r²SCAN+rVV10 relaxation of a slab in our DFT code, 7 runs (30 to 174 atoms): 39 to 514 s each on 16 vCPUs (AMD EPYC).", "r²SCAN+rVV10 single point of a slab in our DFT code, 3 runs (174 atoms): 596 to 921 s each on 60 vCPUs (Intel Xeon).", "r²SCAN+rVV10 single point of a slab in our DFT code, 4 runs (30 to 144 atoms): 34 to 544 s each on 16 vCPUs (AMD EPYC, Intel Xeon)."]}